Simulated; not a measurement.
{"series": "Guests making the same hops into vacancies of amorphous Ta₅₀Si₂₀N₃₀, in which only the guest changes", "guest": "Be", "host": "amorphous Ta₅₀Si₂₀N₃₀", "what": "One Be atom on a site of Ta, hopping into a vacancy of that site's element beside it. A real glass needn't diffuse by vacancies, which can close up, above all when it's warm.", "method": "Plane-wave PAW DFT in our DFT code, in neutral cells at the host's own lattice, with a Gaussian smearing of 0.1 eV and no vibrational terms. r²SCAN relaxed the atoms to about 0.025 eV/Å, and ran climbing-image elastic bands to 0.06, at the one k-point (¼, ¼, ¼) and without the program's default test that a top has only one unstable direction. Its energies are single points with a search for lower electronic states, on a shifted 2×2×2 mesh, with a smooth cutoff centred on 510 eV, and are extrapolated to no smearing. PBEsol and RPBE have the same structures, scaled to the host's volume in that functional, with no relaxation or search of their own, so a very low barrier can come out negative. They start from r²SCAN's state, or for a foreign guest from V to Ni afresh, with a moment on it.", "search": "The learned potential PET-MAD-S 1.6 tried 24 random vacancies, each with up to three of its nearest like atoms. 23 stayed open at both ends of a hop with a barrier, and each took its easiest such hop. r²SCAN ran 12 of them for the host's own atom, and these are among those that it confirmed. So they aren't a fair sample of all its sites, and probably favour that atom over a guest. A guest starts from that atom's band. The potential also relaxed three bowed paths for it, and r²SCAN ran the lowest that went another way, if that was about as low. Other neighbours' hops, and the vacancy's way back round the guest, weren't tried.", "definitions": "The substitution energy is that of exchanging a host atom for the guest, with both elements as reservoirs. It and the binding count from any lower state to which the host relaxed once its atom was put back (host_settled_by_eV). A vacancy's formation energy is against its own element too. The binding is positive where the guest makes the vacancy cheaper to form. The barrier is the path's top over its start. The activation over the host's own atom is the guest's barrier, less that atom's on the same hop and less the binding. An element's reference is its crystal, relaxed in each functional: hexagonal close-packed Be; body-centred cubic Ta. A rate is (kT/h) exp(−barrier/kT), with that prefactor assumed, for a guest that is already at the start. It ignores the hop back, and so is no rate of diffusion. Neighbours lie within 0.45 Å of the sum of the two covalent radii. Charges and volumes are Bader's, and are null where the program warned of unstable basins at or beside the guest, and for Be, whose charges proved erratic. Moments are Hirshfeld's, and in a host that is otherwise no magnet a small one on the cell alone may be an artefact. atoms_near lists those within 3.6 Å of the guest, by their x, y and z from it in Å. band is at the one k-point, and gives each image's distance of the guest from its start in Å, and its energy in eV. Of the other bands, an unfinished one was usually stopped as too high, so its top is no saddle, and one to no well ends under 0.05 eV below its top. band's_warnings are the program's own codes. estimated_change_at_a_relaxed_volume_eV comes from the pressures and the bulk modulus, and isn't included in any value.", "lab_check": "This sort of host hasn't been checked. In metallic glasses, changes between guests in the main method's mean activation over the host's own atom missed those in measured activation energies of diffusion by 105% of their size.", "known_errors": "Sites differ, and one guest's barriers in one host scatter by a median 60% of their mean. A missed path leaves a barrier too high. Twice as many bowed paths from another seed moved 48 barriers by a mean of 0.000 eV (0.0% of their mean size). Going from the one k-point to the mesh moved 1309 barriers of voids and vacancies by a mean of 0.05 eV (5% of their mean size), and a 3×3×3 mesh then moved 16 voids' barriers by a mean of 0.02 eV (1% of their mean size). VASP's r²SCAN, on the same structures, differed from 23 barriers by a mean of 0.005 eV (0.5% of their mean size). The test of a top's order left 13 voids' barriers unchanged, 12 of them in metallic glasses. Three more, in trial cells of nitrides, gave no comparison, as the repeat found a lower start. No larger cell was tried.", "the_host": {"cells": "3 periodic cells with no surface, chosen from four or five for a low energy and no strong Bragg peak, though so small a cell can be partly ordered or demixed. Learned potentials quenched them from the melt (NEP89, under 1 GPa, at about 9, 30 and 100 K/ps), with springs to keep hot anions from pairing. The learned PET-MAD-S 1.6 annealed each briefly and kept whichever of 750 or more local disturbances, swaps of unlike atoms among them, lowered it, and r²SCAN relaxed it to about zero stress. Such a glass can still settle further, and a deposited film can be more porous, less pure or crystalline.", "atoms_in_a_cell": {"N": 33, "Si": 22, "Ta": 55}, "in_r²SCAN_without_spin": {"density_g_cm3": 12.28, "one_cell's_rough_bulk_modulus_GPa": 220, "states_at_the_Fermi_level_per_eV_and_atom": 0.37, "mean_Bader_charges_e": {"N": -1.72, "Si": -0.85, "Ta": 1.37}}}, "over_the_hops": {"on_Ta_sites": {"substitution_energy_eV": {"count": 4, "mean": {"r²SCAN": 1.19, "PBEsol": 1.29, "RPBE": 1.01}, "r²SCAN's_range": [1.02, 1.67], "r²SCAN's_standard_error": 0.16, "methods'_agreement_beyond_0.05_eV": {"on_each_member's_sign": {"agree": 4, "disagree": 0}, "on_each_pair's_order": {"agree": 3, "disagree": 0, "too_close_to_tell": 3}}}, "binding_to_the_vacancy_eV": {"count": 2, "mean": {"r²SCAN": -0.18, "PBEsol": -0.24, "RPBE": -0.21}, "r²SCAN's_range": [-0.5, 0.14], "r²SCAN's_standard_error": 0.32, "methods'_agreement_beyond_0.05_eV": {"on_each_member's_sign": {"agree": 2, "disagree": 0}, "on_each_pair's_order": {"agree": 1, "disagree": 0}}}, "barrier_eV": {"count": 4, "mean": {"r²SCAN": 0.77, "PBEsol": 0.66, "RPBE": 0.65}, "r²SCAN's_range": [0.28, 1.44], "r²SCAN's_standard_error": 0.24, "methods'_agreement_beyond_0.05_eV": {"on_each_member's_sign": {"agree": 4, "disagree": 0}, "on_each_pair's_order": {"agree": 6, "disagree": 0}}}, "activation_over_the_host's_own_atom_eV": {"count": 2, "mean": {"r²SCAN": -1.39, "PBEsol": -1.33, "RPBE": -1.19}, "r²SCAN's_range": [-1.73, -1.05], "r²SCAN's_standard_error": 0.34, "methods'_agreement_beyond_0.05_eV": {"on_each_member's_sign": {"agree": 2, "disagree": 0}, "on_each_pair's_order": {"agree": 1, "disagree": 0}}}}}, "hops": [{"hop": 1, "cell": 1, "between_sites_of": "Ta", "barrier_eV": {"r²SCAN": 0.28, "PBEsol": 0.26, "RPBE": 0.24}, "end_over_start_eV": {"r²SCAN": 0.13, "PBEsol": 0.07, "RPBE": 0.12}, "substitution_energy_eV": {"r²SCAN": 1.03, "PBEsol": 0.99, "RPBE": 0.81}, "binding_to_the_vacancy_eV": {"r²SCAN": -0.5, "PBEsol": -0.58, "RPBE": -0.57}, "activation_over_the_host's_own_atom_eV": {"r²SCAN": -1.05, "PBEsol": -0.81, "RPBE": -0.8}, "barrier_of_the_host's_own_atom_eV": {"r²SCAN": 1.83, "PBEsol": 1.65, "RPBE": 1.61}, "vacancy's_formation_energy_with_no_guest_eV": {"r²SCAN": 1.97, "PBEsol": 2.22, "RPBE": 1.62}, "log10_of_the_hop's_rate_per_s": {"100 °C": {"r²SCAN": 9.1, "PBEsol": 9.4, "RPBE": 9.7, "spread": 0.6}, "400 °C": {"r²SCAN": 11.1, "PBEsol": 11.2, "RPBE": 11.4, "spread": 0.3}}, "in_r²SCAN": {"with_no_vacancy": {"distance_from_the_site_Å": 0.5, "neighbours": {"N": {"count": 2, "shortest_Å": 1.71, "mean_Å": 1.72}, "Si": {"count": 1, "shortest_Å": 2.43, "mean_Å": 2.43}, "Ta": {"count": 4, "shortest_Å": 2.55, "mean_Å": 2.75}}, "charge_e": null, "moment_μB": 0.0}, "at_the_start": {"neighbours": {"N": {"count": 2, "shortest_Å": 1.67, "mean_Å": 1.7}, "Ta": {"count": 4, "shortest_Å": 2.55, "mean_Å": 2.8}}, "charge_e": null, "moment_μB": 0.0}, "at_the_top": {"neighbours": {"N": {"count": 1, "shortest_Å": 1.62, "mean_Å": 1.62}, "Si": {"count": 2, "shortest_Å": 2.39, "mean_Å": 2.42}, "Ta": {"count": 2, "shortest_Å": 2.75, "mean_Å": 2.91}}, "charge_e": null, "moment_μB": 0.0, "atoms_near": "N -1.00 0.86 -0.94; Si -1.47 -1.82 0.47; Si -0.09 -0.83 2.32; N 1.75 1.71 0.76; Ta -1.81 1.96 0.68; Ta 0.45 1.78 2.46; Ta 1.06 -2.96 -0.34; Ta -2.99 -0.05 -1.05; Si 2.99 -1.15 0.14; Ta -0.31 2.46 -2.09; Ta 3.04 1.27 -0.78; N -0.68 3.46 -0.27"}, "moving_most_across_the_top": "the guest", "at_the_end": {"neighbours": {"N": {"count": 2, "shortest_Å": 1.66, "mean_Å": 1.7}, "Si": {"count": 1, "shortest_Å": 2.46, "mean_Å": 2.46}, "Ta": {"count": 3, "shortest_Å": 2.57, "mean_Å": 2.77}}, "charge_e": null, "moment_μB": 0.0}, "jump_Å": 2.63, "neighbours_left_behind": 5, "other_atoms_that_moved_over_1_Å": [], "band": [[0.0, 0.0], [0.1, 0.01], [0.7, 0.31], [1.1, 0.27], [1.7, 0.16], [2.2, 0.25], [2.6, 0.12]], "moved_with_spin": false, "rise_in_the_cell's_pressure_from_start_to_top_GPa": 0.09, "estimated_change_at_a_relaxed_volume_eV": {"barrier": 0.0}}}, {"hop": 2, "cell": 1, "between_sites_of": "Ta", "doubts": ["Some of these results are doubtful; see the notes after them."], "barrier_eV": {"r²SCAN": 0.59, "PBEsol": 0.43, "RPBE": 0.53}, "end_over_start_eV": {"r²SCAN": -0.01, "PBEsol": 0.04, "RPBE": -0.09}, "substitution_energy_eV": {"r²SCAN": 1.67, "PBEsol": 1.78, "RPBE": 1.49}, "binding_to_the_vacancy_eV": {"r²SCAN": 0.14, "PBEsol": 0.1, "RPBE": 0.15}, "activation_over_the_host's_own_atom_eV": {"r²SCAN": -1.73, "PBEsol": -1.84, "RPBE": -1.57}, "barrier_of_the_host's_own_atom_eV": {"r²SCAN": 2.17, "PBEsol": 2.18, "RPBE": 1.96}, "vacancy's_formation_energy_with_no_guest_eV": {"r²SCAN": 1.05, "PBEsol": 1.35, "RPBE": 0.87}, "log10_of_the_hop's_rate_per_s": {"100 °C": {"r²SCAN": 5.0, "PBEsol": 7.1, "RPBE": 5.7, "spread": 2.1}, "400 °C": {"r²SCAN": 8.8, "PBEsol": 9.9, "RPBE": 9.2, "spread": 1.1}}, "in_r²SCAN": {"with_no_vacancy": {"distance_from_the_site_Å": 0.7, "neighbours": {"N": {"count": 1, "shortest_Å": 1.65, "mean_Å": 1.65}, "Si": {"count": 2, "shortest_Å": 2.32, "mean_Å": 2.35}, "Ta": {"count": 3, "shortest_Å": 2.7, "mean_Å": 2.79}}, "charge_e": null, "moment_μB": 0.0}, "at_the_start": {"neighbours": {"N": {"count": 1, "shortest_Å": 1.62, "mean_Å": 1.62}, "Si": {"count": 3, "shortest_Å": 2.27, "mean_Å": 2.41}, "Ta": {"count": 3, "shortest_Å": 2.64, "mean_Å": 2.87}}, "charge_e": null, "moment_μB": 0.0, "atoms_near": "N 1.09 -0.76 0.93; Si -2.22 -0.27 0.37; Si -0.70 1.91 1.37; Si -1.17 -1.72 -1.41; Ta -0.43 -0.61 2.53; Ta 1.95 1.05 1.84; Ta 0.97 -2.82 0.80; N 1.98 -1.69 -1.84; Ta 3.05 -0.98 0.04; N -0.47 2.46 -2.05; N -0.67 -3.24 -0.40"}, "at_the_top": {"neighbours": {"Si": {"count": 2, "shortest_Å": 2.31, "mean_Å": 2.33}, "Ta": {"count": 2, "shortest_Å": 3.03, "mean_Å": 3.04}}, "charge_e": null, "moment_μB": 0.0}, "moving_most_across_the_top": "the guest", "at_the_end": {"neighbours": {"Si": {"count": 3, "shortest_Å": 2.13, "mean_Å": 2.21}, "Ta": {"count": 3, "shortest_Å": 2.44, "mean_Å": 2.69}}, "charge_e": null, "moment_μB": 0.0}, "jump_Å": 3.55, "neighbours_left_behind": 6, "other_atoms_that_moved_over_1_Å": [], "band": [[0.0, 0.0], [0.3, 0.19], [0.8, 0.68], [1.5, -0.02], [2.1, -0.13], [2.7, 0.17], [3.2, 0.36], [3.5, -0.01]], "band's_warnings": ["neb_end_point"], "moved_with_spin": false, "rise_in_the_cell's_pressure_from_start_to_top_GPa": -0.61, "estimated_change_at_a_relaxed_volume_eV": {"barrier": -0.01}}, "notes_on_the_results": {"doubts": ["At the end, the guest lies over 1 Å from its place in the hop of the host's own atom."]}}, {"hop": 3, "cell": 2, "between_sites_of": "Ta", "no_binding": "The guest's places with and without the vacancy are 1.6 Å apart, so the difference between two sites might count as binding.", "doubts": ["Some of these results are doubtful; see the notes after them."], "barrier_eV": {"r²SCAN": 0.77, "PBEsol": 0.74, "RPBE": 0.67}, "end_over_start_eV": {"r²SCAN": 0.73, "PBEsol": 0.71, "RPBE": 0.64}, "substitution_energy_eV": {"r²SCAN": 1.06, "PBEsol": 1.2, "RPBE": 0.88}, "barrier_of_the_host's_own_atom_eV": {"r²SCAN": 1.39, "PBEsol": 1.46, "RPBE": 1.3}, "vacancy's_formation_energy_with_no_guest_eV": {"r²SCAN": 1.2, "PBEsol": 1.54, "RPBE": 0.99}, "log10_of_the_hop's_rate_per_s": {"100 °C": {"r²SCAN": 2.5, "PBEsol": 2.9, "RPBE": 3.8, "spread": 1.3}, "400 °C": {"r²SCAN": 7.4, "PBEsol": 7.6, "RPBE": 8.1, "spread": 0.7}}, "in_r²SCAN": {"with_no_vacancy": {"distance_from_the_site_Å": 0.7, "neighbours": {"N": {"count": 1, "shortest_Å": 1.63, "mean_Å": 1.63}, "Si": {"count": 2, "shortest_Å": 2.41, "mean_Å": 2.43}, "Ta": {"count": 5, "shortest_Å": 2.57, "mean_Å": 2.84}}, "charge_e": null, "moment_μB": 0.0}, "at_the_start": {"neighbours": {"N": {"count": 2, "shortest_Å": 1.62, "mean_Å": 1.66}, "Si": {"count": 1, "shortest_Å": 2.47, "mean_Å": 2.47}, "Ta": {"count": 3, "shortest_Å": 2.56, "mean_Å": 2.74}}, "charge_e": null, "moment_μB": 0.0, "atoms_near": "N -0.21 -1.55 -0.44; N 1.55 0.51 -0.43; Si -0.35 -0.01 2.44; Ta 1.63 -1.34 -1.46; Ta 1.67 1.40 1.47; Si -1.09 1.50 -1.94; Ta 1.22 2.38 -1.43; Si -2.75 -0.11 -1.65; N -2.11 2.00 1.40; N 0.80 3.11 0.58; Ta 0.53 -3.17 0.61; N 2.12 -2.19 1.41; Ta -1.56 -2.51 -1.79"}, "at_the_top": {"neighbours": {"N": {"count": 2, "mean_Å": 1.86}, "Si": {"count": 1, "shortest_Å": 2.34, "mean_Å": 2.34}, "Ta": {"count": 2, "shortest_Å": 2.66, "mean_Å": 2.67}}, "charge_e": null, "moment_μB": 0.0}, "moving_most_across_the_top": "the guest", "at_the_end": {"neighbours": {"N": {"count": 2, "shortest_Å": 1.64, "mean_Å": 1.71}, "Si": {"count": 1, "shortest_Å": 2.37, "mean_Å": 2.37}, "Ta": {"count": 3, "shortest_Å": 2.58, "mean_Å": 2.74}}, "charge_e": null, "moment_μB": 0.0}, "jump_Å": 2.55, "neighbours_left_behind": 5, "other_atoms_that_moved_over_1_Å": [], "band": [[0.0, 0.0], [0.5, 0.37], [1.1, 0.46], [1.4, 0.58], [1.9, 0.59], [2.3, 0.83], [2.5, 0.79]], "other_bands'_tops_eV": ["0.83 (to no well)"], "moved_with_spin": false, "rise_in_the_cell's_pressure_from_start_to_top_GPa": -0.08, "estimated_change_at_a_relaxed_volume_eV": {"barrier": 0.0}}, "notes_on_the_results": {"doubts": ["The end lies under 0.05 eV below the top, on the band or in the single points, so the guest may fall straight back."]}}, {"hop": 4, "cell": 3, "between_sites_of": "Ta", "left_the_site": "With no vacancy beside it, the guest slid 1.1 Å off the site.", "no_binding": "The guest's places with and without the vacancy are 2.0 Å apart, so the difference between two sites would count as binding.", "doubts": ["At the start, the guest lies over 1 Å from its place in the hop of the host's own atom."], "barrier_eV": {"r²SCAN": 1.44, "PBEsol": 1.2, "RPBE": 1.15}, "end_over_start_eV": {"r²SCAN": 1.01, "PBEsol": 0.51, "RPBE": 0.71}, "substitution_energy_eV": {"r²SCAN": 1.02, "PBEsol": 1.21, "RPBE": 0.86}, "barrier_of_the_host's_own_atom_eV": {"r²SCAN": 1.68, "PBEsol": 1.61, "RPBE": 1.57}, "log10_of_the_hop's_rate_per_s": {"100 °C": {"r²SCAN": -6.5, "PBEsol": -3.3, "RPBE": -2.7, "spread": 3.8}, "400 °C": {"r²SCAN": 2.4, "PBEsol": 4.2, "RPBE": 4.5, "spread": 2.1}}, "in_r²SCAN": {"with_no_vacancy": {"distance_from_the_site_Å": 1.1, "neighbours": {"N": {"count": 1, "shortest_Å": 1.63, "mean_Å": 1.63}, "Si": {"count": 1, "shortest_Å": 2.39, "mean_Å": 2.39}, "Ta": {"count": 5, "shortest_Å": 2.6, "mean_Å": 2.78}}, "charge_e": null, "moment_μB": 0.0}, "at_the_start": {"neighbours": {"N": {"count": 3, "shortest_Å": 1.66, "mean_Å": 1.69}, "Ta": {"count": 4, "shortest_Å": 2.71, "mean_Å": 2.83}}, "charge_e": null, "moment_μB": 0.0}, "at_the_top": {"neighbours": {"N": {"count": 2, "shortest_Å": 1.69, "mean_Å": 1.7}, "Si": {"count": 2, "shortest_Å": 2.39, "mean_Å": 2.45}, "Ta": {"count": 4, "shortest_Å": 2.47, "mean_Å": 2.85}}, "charge_e": null, "moment_μB": 0.0, "atoms_near": "N 0.35 0.26 1.63; N 0.70 1.41 -0.68; Si -0.75 -2.23 -0.42; Ta -0.23 2.19 1.12; Si -2.38 0.80 0.05; Ta 1.29 0.38 -2.41; Ta -1.97 -0.21 -2.38; Ta -0.08 -1.27 2.82; N -0.51 1.16 -2.98; N 2.31 -1.22 -1.91; N 3.20 0.73 0.37; Ta 2.32 0.81 2.34; Ta -0.36 2.96 -1.71; Si -0.22 -2.05 -2.79; Ta 2.57 2.28 -0.55"}, "moving_most_across_the_top": "N, 1.7 Å from the guest", "at_the_end": {"neighbours": {"N": {"count": 2, "shortest_Å": 1.69, "mean_Å": 1.69}, "Si": {"count": 2, "shortest_Å": 2.32, "mean_Å": 2.36}, "Ta": {"count": 4, "shortest_Å": 2.56, "mean_Å": 2.73}}, "charge_e": null, "moment_μB": 0.0}, "jump_Å": 2.57, "neighbours_left_behind": 5, "other_atoms_that_moved_over_1_Å": ["N 1.6", "Ta 1.1"], "band": [[0.0, 0.0], [0.4, 0.13], [1.0, 0.65], [0.94], [1.9, 0.92], [2.0, 1.09], [2.1, 1.57], [2.3, 1.31], [2.5, 1.2], [2.6, 1.1]], "other_bands'_tops_eV": ["1.59"], "moved_with_spin": false, "rise_in_the_cell's_pressure_from_start_to_top_GPa": 0.63, "estimated_change_at_a_relaxed_volume_eV": {"barrier": 0.01}}, "notes_on_the_results": {"doubts": ["At the end, a host atom lies over 1 Å from its place in the hop of the host's own atom."]}}], "run_times": ["r²SCAN relaxations and elastic bands in our DFT code, for a hop into a vacancy, 4 runs (109 atoms): 32 to 40 s each on one H200.", "searches for lower electronic states, and single points in r²SCAN, PBEsol and RPBE, in our DFT code, 7 runs (109 to 110 atoms): 40 to 133 s each on one H200.", "a search for paths on the learned potential PET-MAD-S 1.6, 4 runs (109 atoms): 52 to 712 s each on 4 vCPUs (AMD EPYC).", "r²SCAN relaxations and elastic bands in our DFT code, for a hop into a vacancy, 4 runs (109 atoms): 35 to 170 s each on one H100.", "searches for lower electronic states, and single points in r²SCAN, PBEsol and RPBE, in our DFT code, 9 runs (109 to 110 atoms): 37 to 113 s each on one H100.", "r²SCAN relaxations in our DFT code, of a guest on the host's site, 4 runs (110 atoms): 259 to 387 s each on 8 vCPUs (AMD EPYC, Intel Xeon).", "r²SCAN relaxation of an element's crystal in our DFT code, 2 runs (1 to 2 atoms): 7 to 11 s each on 8 vCPUs (AMD EPYC).", "PBEsol relaxation of an element's crystal in our DFT code, 2 runs (1 to 2 atoms): 6 to 8 s each on 8 vCPUs (AMD EPYC).", "RPBE relaxation of an element's crystal in our DFT code, 2 runs (1 to 2 atoms): 6 to 9 s each on 8 vCPUs (AMD EPYC)."]}